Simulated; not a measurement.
{"formula": "BaAl4O7", "space_group": "Pnma", "property": "point defect", "of": {"defect": "La on Ba's site"}, "method": {"name": "r²SCAN supercell at one k-point, searched from several starting structures in PBEsol, corrected for its size, and set against HSE06's band edges", "program": "VASP 6.6.1, with our DFT code for the band edges and the permittivity, and pydefect 0.10.1 for the correction", "known_error": "Twenty donors' levels were 0.15 eV from measured ones on average, but the seven deeper than 0.1 eV were 0.4 off and the worst 1.4; formation energies were 0.5 eV off for Schottky and Frenkel pairs, nearly all in halides, and a like calculation of neutral oxygen vacancies was 0.8 eV off."}, "notes": ["Charges from +1 to −3 were calculated, in a supercell of 96 atoms whose images lie 9.8 Å apart. There, at one mean-value k-point, away from Γ, VASP relaxed 19 defect structures with PBEsol, and then, with r²SCAN, the best at each charge that the defect held. A relaxation stops, often at its first step in the second functional, once it is predicted to gain under 4 meV more in the first or 8 meV in the second, and that gain is counted. One that runs out of steps may have up to 50 meV left. The size correction (after Kumagai and Oba) uses a static permittivity of 8.6 to 16.8 by axis.", "Only the nearest neighbours are listed, so longer bonds may be left out.", "The remaining notes are on the crystal's structure and ground state.", "The gap in r²SCAN is typically 20 to 30% too narrow, by our tests."], "caution": "Some of these results are doubtful; see the notes after them.", "structure": {"cell": {"a": 10.264, "b": 12.891, "c": 4.898}, "sites": [["Ba", "4c", 0.1664, 0.25, 0.2266], ["Al", "8d", 0.0922, 0.6319, 0.2937], ["Al", "8d", 0.1569, 0.0016, 0.7997], ["O", "4c", 0.3384, 0.25, 0.7082], ["O", "8d", 0.0693, 0.1162, 0.8024], ["O", "8d", 0.1097, 0.6134, 0.6454], ["O", "8d", 0.1899, 0.5312, 0.1453]], "relaxed_in": "r²SCAN", "starting_structure": "a calculated one from the Materials Project"}, "values": {"stable_charges": null, "transition_levels": null}, "ground_state": {"method": "r²SCAN", "program": "our DFT code", "energy_above_hull_meV_per_atom": 40, "magnetic_order": "none"}, "notes_on_the_results": {"notes": ["The band edges are HSE06's, by our DFT code, 6.0 eV apart. Aligned by the mean electrostatic potential, HSE06's valence-band top lies 0.82 eV below r²SCAN's, and its conduction-band bottom 0.17 eV above r²SCAN's, whose gap is 5.05 eV with the supercell's settings. Unless it is said below, a deep level stays put while those edges move, so its depth changes by that edge's shift.", "The defect's levels aren't settled, since at a charge of −1 the whole cell rearranged. Started from the same rearrangement, the perfect supercell gains nothing that matters in PBEsol, so the rearrangement is the defect's own, and reaches too far for this cell.", "The study goes on without counting those runs of the defect, so none of the numbers below is settled. As the Fermi level rises through the gap, the defect's charge goes from +1 to 0. (+1/0) lies 3.61 eV above the valence-band top and 2.42 eV below the conduction-band bottom: its electron traps itself on a single La (one with 6 O neighbours). That comes from the closed shell's own orbital, counted from the band edge, which avoids the self-interaction that spreads such a carrier. This level moves with that edge, so HSE06's shift is no part of its depth.", "At a charge of +1, it has 6 O at 2.46 to 2.92 Å, where Ba had 10 O at 2.88 to 3.45 Å (of which 4 O are now 3.71 to 3.81 Å away), and lies 0.5 Å off the site. At a charge of 0 the defect has the trapped electron. 100% of its orbital is on one La. The La's 6 bonds to O, of 2.46 to 2.92 Å, change by between −0.02 and +0.41 Å. The La moves 0.34 Å relative to those neighbours.", "Formation energy, not settled: −0.36 eV with the Fermi level in mid-gap (−3.38 eV at the valence-band top and 0.24 eV at the conduction-band bottom), under the conditions of growth that favour the defect most, with chemical potentials, counted from the elements at 0 K, of −1.59 eV for La and −1.24 eV for Ba, in equilibrium with solid Ba₂Al₆O₁₁ (structure by analogy), solid Ba₇Al₆₄O₁₀₃ from the Materials Project, solid LaAl₃ from the Materials Project and solid LaAlO₃ from the Materials Project. Where the energy is below zero, the defect would form until it had moved the Fermi level. These energies put the crystal 40 meV per atom above its competing phases of other formulas, so it is taken as level with them, which narrows the chemical potentials' range or fixes them.", "At a charge of 0 the defect can capture a hole from the valence-band top, which frees 3.61 eV. Its luminescence isn't settled, since its levels aren't, so these numbers are only for information. The atoms then move, by 4.6 amu^½ Å in mass-weighted distance, and give 1.33 eV to phonons, so the emission peaks at 2.28 eV. Of that relaxation, 0.46 eV is the correction for the cell's size, mostly for the ions' polarisation beyond it. The motion and its forces are only those within the cell. By the forces that set off that motion, the phonons' mean energy is 50 meV, and so the Huang–Rhys factor is 27. That makes the band 0.61 eV wide at half its height in the cold, and 0.70 eV at 300 K. The two states' parabolas cross 0.97 eV up, which is the classical barrier to capture without light. Any error in HSE06's gap passes into these energies.", "At a charge of −1 at least one starting structure didn't settle, or rearranged the whole cell, and is left out. Where La has a partly filled d or f shell, its levels are less sure, since r²SCAN misplaces such a shell.", "These further numbers aren't settled. A state at a charge of −1 isn't counted, since the whole cell rearranged. If it is counted, then by r²SCAN's own states, at +1, 0, −1 and −3, without the trapped one, (0/−1) lies 0.14 eV below the conduction-band bottom.", "The remaining notes are on the crystal's structure and ground state.", "The crystal's relaxation began in space group Pmc2_1 with 48 atoms in the primitive cell, and ended within 0.03 Å of the higher symmetry of space group Pnma.", "Another structure of this formula, one built by analogy with a form of SrAl₄O₇, in space group C2/c, lies 24 meV per atom below the crystal."]}, "run_times": {"this_property": ["Our DFT code, r²SCAN single point (48 atoms, 16 k-points): 42 s on 4 vCPUs (Intel Xeon).", "Our DFT code, r²SCAN single point (48 atoms, 72 k-points): 41 s on 16 vCPUs (Intel Xeon).", "Our DFT code, HSE06 single point with band energies (48 atoms, 8 k-points, bands at 1 k-point): 91 s on 32 vCPUs (AMD EPYC).", "Our DFT code, r²SCAN single point with band energies (48 atoms, 32 k-points, bands at 4 k-points): 15 s on 16 vCPUs (AMD EPYC).", "Our DFT code, r²SCAN DFPT Γ-point phonons, permittivity and Born charges with their ground state (48 atoms, 16 k-points, further k-points of its own for the field's response): 4.8 min on 16 vCPUs (Intel Xeon).", "pydefect, finite-size charge corrections, 27 runs: 2 to 4 s each on 4 vCPUs, summing to 71 s.", "Its runs, timed or not, include those on the perfect crystal, and any on an element, but not those behind its hull of competing phases."]}}